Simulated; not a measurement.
{"material": "amorphous Si₆₁La₃₉ oxynitride with 20% N", "nominal_atomic_percent": {"La": 14.77, "N": 12.43, "O": 49.71, "Si": 23.1}, "how_its_cells_were_made": "The learned potential PET-MAD-S 1.6 cooled 6 melts of about 102 atoms (starting temperature 3700 to 4200 K) at 82 to 93 K/ps, with its pressure corrected to DFT's, to 45% of their starting temperature, and then to 300 K in a few ps. VASP, in r²SCAN+rVV10 without spin, then relaxed each glass's atoms and volume at 0 K. Springs kept the hot anions from pairing. So fast a quench leaves more disorder than a real glass has, and the composition may really crystallise or unmix.", "cell": "Number 5 of 6. One cell's values scatter about the glass's.", "atoms_in_the_cell": {"La": 15, "N": 13, "O": 51, "Si": 24}, "structure": {"method": "A learned potential's quench, last relaxed in r²SCAN+rVV10 by our DFT code.", "cubic_cell_side_angstrom": 11.248, "positions_angstrom": {"La": [[4.34, 6.42, 8.97], [0.04, 6.74, 3.36], [9.52, 1.67, 8.26], [10.22, 3.46, 4.52], [2.32, 5.06, 5.68], [1.33, 11.04, 10.16], [1.94, 4.15, 1.13], [1.39, 0.49, 2.99], [3.52, 8.59, 4.66], [8.57, 8.96, 8.41], [6.64, 7.5, 0.78], [8.55, 10.93, 0.28], [4.38, 1.33, 5.84], [5.94, 0.46, 8.9], [8.16, 6.55, 5.56]], "N": [[5.15, 1.65, 3.47], [6.62, 5.57, 3.94], [3.35, 3.66, 10.34], [10.84, 6.3, 10.41], [10.11, 8.31, 5.77], [8.54, 4.52, 10.04], [0.08, 8.76, 9.9], [3.36, 10.92, 4.23], [10.72, 4.19, 8.54], [7.52, 5.22, 1.27], [0.33, 6.84, 7.74], [7.95, 2.39, 0.58], [10.21, 1.89, 2.15]], "O": [[2.28, 6.95, 9.6], [4.29, 2.13, 8.16], [1.28, 9.01, 3.12], [0.75, 4.64, 3.6], [8.61, 10.04, 4.29], [6.72, 4.86, 7.87], [8.22, 11.2, 9.33], [8.94, 6.23, 7.95], [4.01, 11.1, 1.68], [3.67, 10.9, 10.26], [1.74, 2.4, 8.42], [10.37, 1.18, 10.56], [7.87, 0.61, 2.58], [8.93, 10.63, 6.81], [4.38, 6.12, 5.42], [1.43, 7.26, 5.26], [11.1, 2.19, 6.42], [10.58, 5.37, 5.93], [8.82, 8.39, 10.91], [2.36, 8.68, 0.71], [4.42, 6.99, 0.14], [4.48, 3.59, 1.47], [10.95, 8.02, 1.29], [4.28, 7.99, 2.52], [5.07, 1.58, 11.13], [4.34, 8.16, 7.19], [9.17, 5.6, 3.49], [5.94, 10.33, 3.59], [8.08, 3.27, 3.21], [6.06, 3.94, 10.6], [0.0, 11.18, 8.11], [4.11, 4.16, 3.9], [1.21, 1.78, 0.67], [6.94, 8.32, 6.49], [2.59, 2.47, 2.78], [2.35, 2.77, 5.8], [1.29, 9.22, 6.83], [5.69, 3.74, 5.81], [11.06, 10.81, 5.33], [0.5, 10.5, 1.1], [6.25, 9.32, 8.74], [3.21, 4.59, 7.82], [6.12, 10.53, 0.05], [2.26, 6.36, 1.83], [5.33, 10.6, 6.73], [6.88, 6.73, 9.63], [7.14, 2.16, 7.51], [1.95, 0.49, 6.62], [8.35, 3.99, 6.04], [10.85, 3.73, 0.09], [7.77, 9.28, 2.0]], "Si": [[10.27, 4.69, 10.09], [10.36, 7.86, 10.98], [4.17, 2.85, 2.91], [5.28, 4.97, 4.72], [8.49, 2.09, 2.12], [7.74, 5.56, 8.96], [7.51, 10.36, 3.16], [3.19, 3.21, 8.72], [0.75, 7.25, 9.37], [6.99, 3.6, 6.81], [0.41, 7.89, 6.39], [4.74, 3.17, 11.14], [1.39, 2.04, 6.86], [9.62, 9.94, 5.53], [7.55, 3.96, 0.11], [10.86, 2.1, 0.58], [4.68, 11.24, 0.21], [1.01, 9.04, 1.53], [5.67, 9.07, 7.23], [7.76, 4.92, 2.89], [4.64, 0.07, 3.2], [0.7, 10.72, 6.74], [3.35, 7.46, 1.3], [10.51, 5.5, 7.55]]}}, "density": {"method": "The volume that VASP's r²SCAN+rVV10 gave after the learned potential's quench.", "known_error": "It was 4% from the measured density (root mean square) in 45 oxide glasses and dense films.", "g_per_cm3": 4.38}, "thermal_conductivity": {"method": "Calculated by the harmonic theory of Allen and Feldman, in r²SCAN+rVV10 without spin, by our plane-wave PAW DFT code. That relaxed the cell's atoms again at its volume, to 0.003 eV/Å, and found its force constants by perturbation theory, at 500 eV and Γ. They were interpolated to 4×4×4 wavevectors, with the long-ranged forces of the Born charges. A mode's diffusivity sums its couplings to the others by the heat flux, and we gave that sum's delta function a Gaussian's standard deviation of 1.3 meV, which is four spacings of the lower half of the modes. The modes have Bose–Einstein statistics, and the structure is frozen at every temperature. Anharmonicity, the long free paths of sound waves, any electrons' heat and a film's interfaces are left out.", "known_error": "It usually reads low, and it failed its check on films. For about 55 bulk oxide glasses at room temperature, it gave a median 0.8 of the measured value, and 0.65 to 1.1 for eight in ten. About a quarter of those were measured as diffusivities, which we multiplied by our own heat capacities. For 19 oxide and nitride films the median was 0.8 too, but that range was 0.5 to 1.6, and it predicted the changes between one laboratory's films no better than assuming none. In–Zn and In–Ga–Zn oxides read 0.45 to 0.75, and no oxide of Hf or Zr could be checked. Other temperatures are nearly unchecked, and the cold values can be much lower still, as Si₃N₄'s was at 100 K.", "at_300_k_w_per_m_k": 0.653, "along_x_y_and_z_at_300_k_w_per_m_k": [0.598, 0.628, 0.733], "by_temperature_w_per_m_k": {"100 K": 0.341, "150 K": 0.461, "200 K": 0.546, "250 K": 0.607, "300 K": 0.653, "400 K": 0.715, "500 K": 0.752, "600 K": 0.777}}, "dielectric_response": {"method": "Perturbation theory in r²SCAN+rVV10 by our DFT code, on a shifted 2×2×2 mesh, with the ions' part from the harmonic modes at Γ. One soft mode can dominate that part in a cell.", "known_error": "These weren't themselves checked against measurements. In 356 oxide cells both constants were a median 2% above those of a method in VASP, whose static constant erred by about 25% against measured oxides. That one was 1.6 to 1.8 times too high for five of nine films with much La or Zr, and only 0.4 to 0.6 of the four highest measured constants, those of Nb₂O₅, SrTa₂O₆, LaLuO₃ and a bismuth borate.", "electronic_dielectric_constant": 3.46, "static_dielectric_constant": 15.1, "mean_born_charges_e": {"La": 4.04, "N": -2.36, "O": -2.08, "Si": 3.17}}, "run_times": ["r²SCAN+rVV10 relaxation, perturbation theory with a field and Allen–Feldman sums in our DFT code (103 atoms): 396 s on 16 vCPUs (AMD EPYC)."]}